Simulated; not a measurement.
{"formula": "Cs2CaCdBi2", "space_group": "P-4m2", "property": "band gap", "method": {"name": "HSE06, without phonons or spin–orbit coupling, but for the values that name the coupling", "program": "dft", "known_error": "In our tests on 56 compounds of Tl, Pb or Bi, HSE06 without spin–orbit coupling missed the measured gap by 0.5 eV on average, and was usually too wide."}, "notes": ["The change that spin–orbit coupling makes to the gap is from HSE06 made self-consistent with it.", "The gap with the coupling is the one to compare with measurement.", "In our tests on 16 gaps under 4 eV, HSE06 with the coupling was 0.2 eV narrower than measured on average, and it can be 1 eV narrower in an ionic crystal.", "The remaining notes are on the crystal's structure and ground state.", "The ground state's two gaps alone don't show whether spin–orbit coupling has inverted the bands."], "caution": "Some of these results are doubtful; see the notes after them.", "values": {"band_gap_eV": 0.77, "gap_type": "indirect", "valence_top_at": "Z", "conduction_bottom_at": "Γ", "least_direct_gap_eV": 0.86, "least_direct_gap_at": "Γ", "band_gap_with_spin_orbit_eV": 0.24, "least_direct_gap_with_spin_orbit_eV": 0.36}, "structure": {"cell": {"a": 5.168, "c": 9.056}, "sites": [["Cs", "2g", 0, 0.5, 0.3563], ["Ca", "1a", 0, 0, 0], ["Cd", "1b", 0.5, 0.5, 0], ["Bi", "2g", 0, 0.5, 0.8044]], "relaxed_in": "r²SCAN+rVV10", "starting_structure": "a calculated one from the Open Quantum Materials Database"}, "ground_state": {"method": "r²SCAN+rVV10", "program": "dft", "energy_above_hull_meV_per_atom": 0, "band_gap_eV": 0.6, "band_gap_with_spin_orbit_eV": 0.15, "magnetic_order": "none"}, "notes_on_the_results": {"notes": ["In so narrow a gap the coupling may have inverted the bands, which this calculation doesn't check."]}, "run_times": {"this_property": ["HSE06 single point (6 atoms, 64 k-points): 9 s on 16 vCPUs (AMD EPYC).", "HSE06 single point with band energies (6 atoms, 75 k-points, bands at 3 k-points): 25 s on 16 vCPUs (Intel Xeon).", "HSE06+SOC single point with band energies, 3 runs (6 atoms, 75 k-points): from 3.0 min (bands at 1 k-point) to 5.2 min (bands at 5 k-points) on 16 vCPUs (Intel Xeon), summing to 13 min.", "Together these used 3.6 vCPU-hours."]}}